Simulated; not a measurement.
{"formula": "SmCuCd", "space_group": "P-62m", "property": "plasma frequency and Fermi velocity", "method": {"name": "r²SCAN", "program": "Our DFT code and BoltzTraP2 26.3.1", "known_error": "In our tests on 28 metals, its plasma frequencies missed the measured ones by 13% in the median and were mostly too high, most of all in the magnets Fe and FeSn, at 1.7 and 2.6 times the measured."}, "notes": ["BoltzTraP2 interpolated the bands from 108 irreducible k-points. The sums over the Fermi surface are at 300 K, without spin–orbit coupling. The plasma frequency is Drude's, unscreened. All electrons are taken to have one mean free path λ, which isn't calculated. Correlations that make electrons heavier are left out.", "The remaining notes are on the crystal's structure and ground state.", "Sm is calculated as trivalent, with its 4f electrons held in the core, so their moment and levels are left out. Its PAW file is pslibrary's, regenerated with an added f projector that was set by agreement with VASP."], "structure": {"cell": {"a": 7.475, "c": 3.995}, "sites": [["Sm", "3f", 0.4137, 0, 0], ["Cu", "1a", 0, 0, 0], ["Cu", "2d", "1/3", "2/3", 0.5], ["Cd", "3g", 0.7543, 0, 0.5]], "relaxed_in": "r²SCAN", "starting_structure": "a calculated one from the Materials Project"}, "values": {"plasma_frequency_eV": 4.01, "rms_fermi_velocity_1e5_m_per_s": 4.33, "resistivity_times_mean_free_path_1e-16_ohm_m2": 14.4, "lowest_plasma_frequency_eV": 3.5, "highest_plasma_frequency_eV": 4.88, "resistivity_times_mean_free_path_along_best_axis_1e-16_ohm_m2": 8.96, "resistivity_times_mean_free_path_along_worst_axis_1e-16_ohm_m2": 20.8}, "ground_state": {"method": "r²SCAN", "program": "our DFT code", "energy_above_hull_meV_per_atom": 1, "magnetic_order_without_4f_moments": "none"}, "notes_on_the_results": {"notes": ["The plasma frequency is 3.50 eV in the ab plane and 4.88 along c, with a root mean square of 4.01. On their own k-mesh, these sums have 0.71 states per eV and atom at the Fermi level.", "The resistivity times λ is 20.8 × 10⁻¹⁶ Ω m² in the ab plane and 8.96 along c, with a harmonic mean of 14.4."]}, "run_times": {"this_property": ["Our DFT code, r²SCAN single point with band energies, 2 runs (9 atoms, 270 k-points): 40 s (bands at 56 k-points) and 49 s (bands at 108 k-points) on 4 vCPUs (AMD EPYC).", "Our DFT code, r²SCAN single point with band energies (9 atoms, 270 k-points, bands at 320 k-points): 25 s on 16 vCPUs (AMD EPYC).", "BoltzTraP2, band interpolation and Boltzmann transport, 2 runs (9 atoms, 6 bands): 5 s (56 irreducible k-points) and 5 s (108 irreducible k-points) on 4 vCPUs (AMD EPYC).", "Together these used 13 vCPU-minutes."]}}